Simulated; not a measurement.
{"property": "XPS core-level shifts at a defect", "host": "diamond", "formula": "C", "space_group": "Fd-3m", "defect": "Sn on a site of C next to an interstitial C", "symbol": "Sn_C–C_i(-2)", "charge": -2, "series": ["Core-level shifts of Sn in diamond", "Core-level shifts of the host's atoms around a guest on a site of C next to an interstitial C in diamond"], "method": "Every value is calculated by DFT, and not measured, in the plane-wave PAW program VASP 6.6.1. The cell has 216 sites, on a lattice from r²SCAN in our DFT code, with one mean-value k-point, a cutoff of 410 eV and the PAW files C and Sn_d. The start is the lowest state of this charge in an earlier search of many sites, shapes and spins, in r²SCAN and HSE06, and in further HSE06 relaxations that bettered it. Its relaxation is in the meta-GGA r²SCAN, as a closed shell. That state's bonds, charges and core levels are used to choose at most three atoms, within 5.5 Å of the defect. On that structure, r²SCAN, the screened hybrid HSE06 and the GGA PBEsol give each one's binding energy as the difference of two total energies (ΔSCF), without and with a whole core hole. Its electron leaves the cell, the valence electrons relax, and the atoms and the other core electrons are held. The hole has no spin, and there is no spin–orbit coupling. Such an energy holds a constant of the PAW file, so only its shift is given, from a reference in the same supercell. Our own code aligns each cell with the perfect one by its far atoms' core levels, and takes out the potential of a charged defect's images, as Kumagai and Oba's point charges (Phys. Rev. B 89, 195205) in the crystal's calculated static permittivity. The warm-ups start from neutral atoms' density, which in a charged cell draws a harmless warning from VASP's mixer (BRMIX).", "definitions": "A positive shift is to a higher binding energy. It's that between two peaks of one sample, with one Fermi level, in the limit of few defects. A defect that moves the Fermi level also moves all the peaks together, which isn't counted. A charged defect's own potential is counted, with no screening by free carriers or by a nearby defect of the other sign. The initial-state part is from the Kohn–Sham core level in the ground state, and the screening part is the rest, which is negative where the electrons screen the hole better than at the reference. The final state is the one that an SCF with a closed shell reached, and there are no satellites, widths or intensities. Few atoms lie beside a dilute defect, so a shift doesn't show that its peak could be seen. A small v is a vacancy.", "lab_check": "This method missed its lab check, whose mark was a mean miss of 25%. On 36 shifts of a host's atom with one or two known bonds changed, r²SCAN's mean miss was 0.63 eV, or 56% of the measured shifts' mean size (59% in HSE06 and 52% in PBEsol). Of the 34 that were measured at 0.3 eV or more, it gave 33 the right sign and 1 almost no shift, but it gave the smaller shift of Si–H in silicon the wrong sign. All are lines of O, C, Si, Ge or As, so no metal's line was checked, and none was measured at a lone defect in a bulk crystal. They are of the same bond at a surface, at an interface or in a film, where its strain, screening and charge differ. Our shift was too large in 13 of the 14 where our defect was charged (mostly O–H), and too small in 15 of the 22 where it was neutral. On 6 shifts between two forms of a guest, mostly in heavily doped or implanted samples, r²SCAN's mean miss was 2.55 eV (89%), with every sign right. Most of that miss is from two shifts in SiO₂ between forms of opposite charge, which it made about 2.5 times too large.", "known_error": "In our tests in r²SCAN, a cell about twice as large moved 35 shifts at 16 charged defects by a mean 0.02 eV (1.5% of their mean size) and at most 0.08, and 12 shifts at 6 neutral ones by a mean 0.04 eV (6%) and at most 0.15, at a deep defect in silicon. A cutoff of 600 eV with harder PAW files for the light elements moved 20 shifts by a mean 0.01 eV (0.7%). Like atoms' core levels in the perfect cells differ by up to 0.04 eV, and mostly by under 0.01, so a shift of under 0.1 eV means little. Searching 61 defects again, with three times the random moves, found a lower state at 7 of their 183 stable charges (4%).", "notes": ["With one k-point, atoms that should be alike beside a deep defect in silicon can differ in their places and shifts, and the most shifted of them is the one given. This host has shown the same error."], "lines": [{"line": "Sn 3d", "atom": "Sn3", "which": "the defect's own Sn", "neighbours_in_r²SCAN": "8 C at 1.99 to 2.46 Å", "against": "the line of Sn_C(0) in the same crystal", "shift_eV": {"r²SCAN": -3.0, "HSE06": -2.99, "PBEsol": -2.93}, "agreement_between_methods": "The three methods agree on the sign. They span 0.07 eV, or 2% of their mean size.", "parts_in_r²SCAN_eV": {"initial_state": -3.05, "screening": 0.05}, "alignment_and_images_included_in_r²SCAN_eV": -1.18, "reference_sites_in_r²SCAN": [{"neighbours": "4 C at 1.88 Å"}]}, {"line": "C 1s", "atom": "C1", "which": "part of the defect itself, on no site of C's own or sharing one", "neighbours_in_r²SCAN": "3 C at 1.30 to 1.37 Å and 1 Sn at 2.46 Å", "against": "the line of C in the perfect crystal", "shift_eV": {"r²SCAN": -4.64, "HSE06": -4.75, "PBEsol": -4.58}, "agreement_between_methods": "The three methods agree on the sign. They span 0.17 eV, or 4% of their mean size.", "parts_in_r²SCAN_eV": {"initial_state": -4.45, "screening": -0.19}, "alignment_and_images_included_in_r²SCAN_eV": -0.99, "reference_sites_in_r²SCAN": [{"neighbours": "4 C at 1.54 Å"}]}, {"line": "C 1s", "atom": "C4", "which": "of the C at and around the defect, the one with the largest initial-state shift, which is bonded to the defect's own C", "neighbours_in_r²SCAN": "3 C at 1.34 to 1.47 Å and 1 Sn at 2.05 Å", "against": "the line of C in the perfect crystal", "shift_eV": {"r²SCAN": -4.59, "HSE06": -4.74, "PBEsol": -4.47}, "agreement_between_methods": "The three methods agree on the sign. They span 0.27 eV, or 6% of their mean size.", "parts_in_r²SCAN_eV": {"initial_state": -4.62, "screening": 0.03}, "alignment_and_images_included_in_r²SCAN_eV": -0.98, "reference_sites_in_r²SCAN": [{"neighbours": "4 C at 1.54 Å"}]}], "structure_in_r²SCAN": {"shape": "One Sn lies 0.43 Å from a 4-fold site of C, with 8 C at 1.99 to 2.46 Å. One C lies 0.88 Å from a 4-fold site of C, with 3 C at 1.30 to 1.37 Å. One C lies 0.88 Å from a 4-fold site of C, with 3 C at 1.30 to 1.37 Å. A 4-fold site of C is empty, 1.11 Å from the Sn, 1.49 Å from the C and 1.49 Å from the C. Of the host's other atoms, these have drawn apart: C–C from 1.54 to 2.34 Å and C–C from 1.54 to 2.34 Å.", "largest_force_eV_per_Å": 0.02, "triplet_above_the_closed_shell_at_this_structure_and_k_point_eV": 2.72, "nearest_and_most_shifted_atoms": {"columns": "atom, x, y and z (Å from the defect's middle), and initial-state shift (eV; C 1s and Sn 3d) from its own site in the perfect crystal, or for one of the defect's own atoms from its reference", "rows": ["C1 0.108 -0.779 0.809 -4.45", "C2 -0.809 -0.778 -0.108 -4.45", "Sn3 0.665 1.116 -0.664 -3.05", "C4 1.340 -0.281 0.678 -4.62", "C5 -0.678 -0.281 -1.340 -4.62", "C6 -1.907 -1.538 0.210 -2.47", "C7 -0.210 -1.538 1.907 -2.46", "C8 -0.912 1.452 0.912 -3.69", "C9 -0.122 2.383 -1.978 -3.45", "C10 1.978 2.383 0.122 -3.45", "C11 -1.029 -2.452 1.030 -1.63", "C12 1.987 0.302 -1.987 -3.76", "C13 1.978 -1.337 -0.118 -1.79", "C14 0.119 -1.337 -1.978 -1.79", "C15 -2.709 -0.479 0.940 -1.38", "C16 -0.940 -0.479 2.709 -1.38"]}, "references": {"Sn_C(0)": "One Sn lies on a 4-fold site of C, with 4 C at 1.88 Å."}, "primitive_cell_Å": ["0.0000 1.7799 -1.7799", "-1.7799 -1.7799 0.0000", "0.0000 1.7799 1.7799"], "supercell_matrix": [[-3, 0, 3], [-3, 0, -3], [-3, -6, -3]], "nearest_image_Å": 10.7}, "run_times": ["r²SCAN relaxation in VASP, with core levels and a triplet's single point, 2 runs (216 to 217 atoms): 354 to 469 s each on 16 vCPUs (AMD EPYC, Intel Xeon).", "r²SCAN relaxation of the perfect cell in VASP, with core levels and Bader charges (216 atoms): 156 s on 16 vCPUs (AMD EPYC).", "r²SCAN single point in VASP, and its Bader charges in critic2 (216 atoms): 141 s on 16 vCPUs (AMD EPYC).", "r²SCAN single points without a core hole and with each, in VASP, from a semilocal warm-up, 3 runs (216 to 217 atoms): 201 to 364 s each on 16 vCPUs (AMD EPYC, Intel Xeon).", "HSE06 single point without a core hole, in VASP, from a semilocal warm-up, 3 runs (216 to 217 atoms): 278 to 408 s each on 16 vCPUs (AMD EPYC, Intel Xeon).", "HSE06 single point with a core hole, in VASP, from a semilocal warm-up, 5 runs (216 to 217 atoms): 256 to 444 s each on 16 vCPUs (AMD EPYC, Intel Xeon).", "PBEsol single points without a core hole and with each, in VASP, from a semilocal warm-up, 3 runs (216 to 217 atoms): 156 to 296 s each on 16 vCPUs (AMD EPYC, Intel Xeon).", "PBEsol single point without a core hole, in VASP, from a semilocal warm-up (216 atoms): 80 s on 16 vCPUs (AMD EPYC)."]}